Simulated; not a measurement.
{"material": "amorphous Hf₀.₇Ga₀.₃O₁.₅₉N₀.₁₈ on GaN", "family": "amorphous insulators on GaN and silicon carbide", "design": {"channel": "GaN", "host": "Hf", "guest": "Ga", "share": 0.3, "nitrogen": 0.1}, "what": "one periodic stack of amorphous Hf₀.₇Ga₀.₃O₁.₅₉N₀.₁₈ and GaN(0001), with two interfaces", "formula": "Ga132Hf28H18N128O71", "method": "Quenched from the melt with the learned potential PET-MAD, and partly relaxed in r²SCAN with the channel's inner planes held. The barriers use this stack's line-up, HSE06 edges for the channel, and dielectric-dependent PBE0 edges for the vibrating glass. The channel is two mirrored halves, whose backs are capped with hydrogen and face each other across a gap.", "check_against_measurements": {"summary": "Barriers for holes were compared with 18 photoemission values from three groups, mostly of simple oxides on GaN. A change of insulator within one group's values was 0.63 eV off, against 1.03 eV for predicting no change, but among the metal oxides alone it was hardly better than predicting no change. Barriers for electrons failed the same check (1.6 eV off, no better than no change), and oxynitrides, the interface's own dipole and the other properties are unchecked.", "properties": {"barrier for holes": {"bar": "missed, with an error in a change of 0.63 eV, where 0.5 was allowed and predicting no change gives 1.03", "least_change_taken_as_resolved": "0.65 eV"}}, "failed": {"barrier for electrons": "an error in a change of 1.63 eV, against a bar of 0.50 and 1.60 for predicting no change"}}, "known_limit": "Against 12 measured cases on GaN and SiC, ten of this method's conduction edges were within about 0.8 eV, as often high as low. MgO's was about 3 eV too low, and that of an oxide of Al and Ti 1.5 eV too high. So a change in the barrier for electrons between insulators was no better than predicting none.", "caveats": ["By our own rule, a cell is partly crystallised if its cations' strongest Bragg peak is over half a perfect crystal's. Glassy ones have 0.15 to 0.4 of it, and some lie between.", "The hybrid's gaps of these glasses can miss those of real films by about 2 eV either way. Silica's is 9.9 eV against a measured 8.9 (Afanas'ev and Stesmans, 2000), and MgO's barriers on GaN are 2.3 eV for holes and 0.1 for electrons, against a measured 1.2 and 2.8 (Supardan and colleagues, 2019)."], "against_photoemission": "This very pair wasn't compared. In the check's HfO₂ on GaN, the barrier for holes is 0.31 eV above the median of 2 series of measurements (whose values span 1.3 eV). Nitrogen moves the valence edge, and this design may miss by another amount.", "quench_ps": 13.8, "partly_crystallised": false, "strongest_bragg_peak_of_the_cations": 0.31, "barriers_ev": {"electrons": 1.282, "holes": 0.712}, "r2scan_gap_at_one_k_point_ev": 2.089, "largest_force_left_ev_angstrom": 0.32, "structure_from_learned_potential": {"lattice_angstrom": [[9.567, 5.524, 0.0], [-9.567, 5.524, 0.0], [0.0, 0.0, 44.482]], "sites_fractional": [["Ga", 0.9978, 0.499, 0.6319], ["Ga", 0.163, 0.8276, 0.629], ["Ga", 0.9963, 0.9974, 0.6289], ["Ga", 0.1614, 0.3299, 0.629], ["Ga", 0.3319, 0.662, 0.63], ["Ga", 0.3272, 0.161, 0.6313], ["Ga", 0.4965, 0.4955, 0.6291], ["Ga", 0.6694, 0.8327, 0.6317], ["Ga", 0.4981, 0.996, 0.6296], ["Ga", 0.6614, 0.3297, 0.6312], ["Ga", 0.8307, 0.6623, 0.6327], ["Ga", 0.8308, 0.1632, 0.6307], ["N", 0.1641, 0.6618, 0.6161], ["N", 0.331, 0.9971, 0.6165], ["N", 0.1649, 0.1648, 0.616], ["N", 0.3298, 0.4956, 0.6152], ["N", 0.4991, 0.8297, 0.6159], ["N", 0.495, 0.3264, 0.6162], ["N", 0.6653, 0.6631, 0.6169], ["N", 0.8322, 0.0001, 0.6154], ["N", 0.6649, 0.1649, 0.6167], ["N", 0.8298, 0.4951, 0.6172], ["N", 0.9958, 0.8285, 0.6162], ["N", 0.9949, 0.3316, 0.6163], ["Ga", 0.1663, 0.6655, 0.5723], ["Ga", 0.3333, 1.0, 0.5724], ["Ga", 0.1669, 0.1666, 0.5721], ["Ga", 0.333, 0.4998, 0.5719], ["Ga", 0.5003, 0.8327, 0.5725], ["Ga", 0.4995, 0.3321, 0.5724], ["Ga", 0.6672, 0.6668, 0.5729], ["Ga", 0.8328, 0.0001, 0.5721], ["Ga", 0.6668, 0.1668, 0.5726], ["Ga", 0.8331, 0.4995, 0.5731], ["Ga", 0.9989, 0.8321, 0.5724], ["Ga", 0.9989, 0.3334, 0.5725], ["N", 0.0, 0.5, 0.558], ["N", 0.1667, 0.8333, 0.558], ["N", 0.0, 0.0, 0.558], ["N", 0.1667, 0.3333, 0.558], ["N", 0.3333, 0.6667, 0.558], ["N", 0.3333, 0.1667, 0.558], ["N", 0.5, 0.5, 0.558], ["N", 0.6667, 0.8333, 0.558], ["N", 0.5, 0.0, 0.558], ["N", 0.6667, 0.3333, 0.558], ["N", 0.8333, 0.6667, 0.558], ["N", 0.8333, 0.1667, 0.558], ["Ga", 0.0, 0.5, 0.514], ["Ga", 0.1667, 0.8333, 0.514], ["Ga", 0.0, 0.0, 0.514], ["Ga", 0.1667, 0.3333, 0.514], ["Ga", 0.3333, 0.6667, 0.514], ["Ga", 0.3333, 0.1667, 0.514], ["Ga", 0.5, 0.5, 0.514], ["Ga", 0.6667, 0.8333, 0.514], ["Ga", 0.5, 0.0, 0.514], ["Ga", 0.6667, 0.3333, 0.514], ["Ga", 0.8333, 0.6667, 0.514], ["Ga", 0.8333, 0.1667, 0.514], ["N", 0.1667, 0.6667, 0.4996], ["N", 0.3333, 1.0, 0.4996], ["N", 0.1667, 0.1667, 0.4996], ["N", 0.3333, 0.5, 0.4996], ["N", 0.5, 0.8333, 0.4996], ["N", 0.5, 0.3333, 0.4996], ["N", 0.6667, 0.6667, 0.4996], ["N", 0.8333, 1.0, 0.4996], ["N", 0.6667, 0.1667, 0.4996], ["N", 0.8333, 0.5, 0.4996], ["N", 0.0, 0.8333, 0.4996], ["N", 1.0, 0.3333, 0.4996], ["Ga", 0.1667, 0.6667, 0.4556], ["Ga", 0.3333, 1.0, 0.4556], ["Ga", 0.1667, 0.1667, 0.4556], ["Ga", 0.3333, 0.5, 0.4556], ["Ga", 0.5, 0.8333, 0.4556], ["Ga", 0.5, 0.3333, 0.4556], ["Ga", 0.6667, 0.6667, 0.4556], ["Ga", 0.8333, 1.0, 0.4556], ["Ga", 0.6667, 0.1667, 0.4556], ["Ga", 0.8333, 0.5, 0.4556], ["Ga", 0.0, 0.8333, 0.4556], ["Ga", 1.0, 0.3333, 0.4556], ["N", 0.0, 0.5, 0.4412], ["N", 0.1667, 0.8333, 0.4412], ["N", 0.0, 0.0, 0.4412], ["N", 0.1667, 0.3333, 0.4412], ["N", 0.3333, 0.6667, 0.4412], ["N", 0.3333, 0.1667, 0.4412], ["N", 0.5, 0.5, 0.4412], ["N", 0.6667, 0.8333, 0.4412], ["N", 0.5, 0.0, 0.4412], ["N", 0.6667, 0.3333, 0.4412], ["N", 0.8333, 0.6667, 0.4412], ["N", 0.8333, 0.1667, 0.4412], ["Ga", 0.0, 0.5, 0.3972], ["Ga", 0.1667, 0.8333, 0.3972], ["Ga", 0.0, 0.0, 0.3972], ["Ga", 0.1667, 0.3333, 0.3972], ["Ga", 0.3333, 0.6667, 0.3972], ["Ga", 0.3333, 0.1667, 0.3972], ["Ga", 0.5, 0.5, 0.3972], ["Ga", 0.6667, 0.8333, 0.3972], ["Ga", 0.5, 0.0, 0.3972], ["Ga", 0.6667, 0.3333, 0.3972], ["Ga", 0.8333, 0.6667, 0.3972], ["Ga", 0.8333, 0.1667, 0.3972], ["N", 0.1667, 0.6667, 0.3828], ["N", 0.3333, 1.0, 0.3828], ["N", 0.1667, 0.1667, 0.3828], ["N", 0.3333, 0.5, 0.3828], ["N", 0.5, 0.8333, 0.3828], ["N", 0.5, 0.3333, 0.3828], ["N", 0.6667, 0.6667, 0.3828], ["N", 0.8333, 1.0, 0.3828], ["N", 0.6667, 0.1667, 0.3828], ["N", 0.8333, 0.5, 0.3828], ["N", 0.0, 0.8333, 0.3828], ["N", 1.0, 0.3333, 0.3828], ["H", 0.3333, 1.0, 0.3599], ["H", 0.1667, 0.1667, 0.3599], ["H", 0.3333, 0.5, 0.3599], ["H", 0.5, 0.8333, 0.3599], ["H", 0.6667, 0.6667, 0.3599], ["H", 0.6667, 0.1667, 0.3599], ["H", 0.8333, 0.5, 0.3599], ["H", 0.0, 0.8333, 0.3599], ["H", 1.0, 0.3333, 0.3599], ["Ga", 0.9966, 0.5005, 0.0011], ["Ga", 0.1646, 0.8335, 0.0052], ["Ga", 0.0002, 0.9999, 0.0019], ["Ga", 0.1692, 0.3345, 0.9997], ["Ga", 0.3309, 0.6698, 0.0016], ["Ga", 0.3338, 0.1666, 0.9965], ["Ga", 0.4962, 0.5036, 0.9993], ["Ga", 0.6703, 0.836, 0.9979], ["Ga", 0.4968, 0.0004, 0.9989], ["Ga", 0.6663, 0.3357, 0.9989], ["Ga", 0.8299, 0.6662, 0.0009], ["Ga", 0.8354, 0.1668, 0.9996], ["N", 0.1632, 0.6641, 0.0161], ["N", 0.3344, 0.0036, 0.015], ["N", 0.1688, 0.1676, 0.0138], ["N", 0.331, 0.5026, 0.0148], ["N", 0.5027, 0.8364, 0.0129], ["N", 0.4993, 0.3361, 0.0128], ["N", 0.6638, 0.6686, 0.0142], ["N", 0.8327, 0.0008, 0.0145], ["N", 0.6663, 0.1674, 0.0125], ["N", 0.8293, 0.4992, 0.0151], ["N", 0.9958, 0.8324, 0.0162], ["N", 0.0014, 0.3336, 0.0139], ["Ga", 0.1661, 0.6654, 0.0594], ["Ga", 0.3347, 0.0021, 0.0585], ["Ga", 0.168, 0.1671, 0.0579], ["Ga", 0.3332, 0.5, 0.0585], ["Ga", 0.5013, 0.8342, 0.0577], ["Ga", 0.4998, 0.3337, 0.0573], ["Ga", 0.666, 0.6671, 0.058], ["Ga", 0.8328, 0.9998, 0.0583], ["Ga", 0.6667, 0.167, 0.0575], ["Ga", 0.8324, 0.4998, 0.0586], ["Ga", 0.9986, 0.8329, 0.0594], ["Ga", 0.0006, 0.3331, 0.058], ["N", 0.0, 0.5, 0.0728], ["N", 0.1667, 0.8333, 0.0728], ["N", 0.0, 0.0, 0.0728], ["N", 0.1667, 0.3333, 0.0728], ["N", 0.3333, 0.6667, 0.0728], ["N", 0.3333, 0.1667, 0.0728], ["N", 0.5, 0.5, 0.0728], ["N", 0.6667, 0.8333, 0.0728], ["N", 0.5, 0.0, 0.0728], ["N", 0.6667, 0.3333, 0.0728], ["N", 0.8333, 0.6667, 0.0728], ["N", 0.8333, 0.1667, 0.0728], ["Ga", 0.0, 0.5, 0.1168], ["Ga", 0.1667, 0.8333, 0.1168], ["Ga", 0.0, 0.0, 0.1168], ["Ga", 0.1667, 0.3333, 0.1168], ["Ga", 0.3333, 0.6667, 0.1168], ["Ga", 0.3333, 0.1667, 0.1168], ["Ga", 0.5, 0.5, 0.1168], ["Ga", 0.6667, 0.8333, 0.1168], ["Ga", 0.5, 0.0, 0.1168], ["Ga", 0.6667, 0.3333, 0.1168], ["Ga", 0.8333, 0.6667, 0.1168], ["Ga", 0.8333, 0.1667, 0.1168], ["N", 0.1667, 0.6667, 0.1312], ["N", 0.3333, 1.0, 0.1312], ["N", 0.1667, 0.1667, 0.1312], ["N", 0.3333, 0.5, 0.1312], ["N", 0.5, 0.8333, 0.1312], ["N", 0.5, 0.3333, 0.1312], ["N", 0.6667, 0.6667, 0.1312], ["N", 0.8333, 1.0, 0.1312], ["N", 0.6667, 0.1667, 0.1312], ["N", 0.8333, 0.5, 0.1312], ["N", 0.0, 0.8333, 0.1312], ["N", 1.0, 0.3333, 0.1312], ["Ga", 0.1667, 0.6667, 0.1752], ["Ga", 0.3333, 1.0, 0.1752], ["Ga", 0.1667, 0.1667, 0.1752], ["Ga", 0.3333, 0.5, 0.1752], ["Ga", 0.5, 0.8333, 0.1752], ["Ga", 0.5, 0.3333, 0.1752], ["Ga", 0.6667, 0.6667, 0.1752], ["Ga", 0.8333, 1.0, 0.1752], ["Ga", 0.6667, 0.1667, 0.1752], ["Ga", 0.8333, 0.5, 0.1752], ["Ga", 0.0, 0.8333, 0.1752], ["Ga", 1.0, 0.3333, 0.1752], ["N", 0.0, 0.5, 0.1896], ["N", 0.1667, 0.8333, 0.1896], ["N", 0.0, 0.0, 0.1896], ["N", 0.1667, 0.3333, 0.1896], ["N", 0.3333, 0.6667, 0.1896], ["N", 0.3333, 0.1667, 0.1896], ["N", 0.5, 0.5, 0.1896], ["N", 0.6667, 0.8333, 0.1896], ["N", 0.5, 0.0, 0.1896], ["N", 0.6667, 0.3333, 0.1896], ["N", 0.8333, 0.6667, 0.1896], ["N", 0.8333, 0.1667, 0.1896], ["Ga", 0.0, 0.5, 0.2335], ["Ga", 0.1667, 0.8333, 0.2335], ["Ga", 0.0, 0.0, 0.2335], ["Ga", 0.1667, 0.3333, 0.2335], ["Ga", 0.3333, 0.6667, 0.2335], ["Ga", 0.3333, 0.1667, 0.2335], ["Ga", 0.5, 0.5, 0.2335], ["Ga", 0.6667, 0.8333, 0.2335], ["Ga", 0.5, 0.0, 0.2335], ["Ga", 0.6667, 0.3333, 0.2335], ["Ga", 0.8333, 0.6667, 0.2335], ["Ga", 0.8333, 0.1667, 0.2335], ["N", 0.1667, 0.6667, 0.2479], ["N", 0.3333, 1.0, 0.2479], ["N", 0.1667, 0.1667, 0.2479], ["N", 0.3333, 0.5, 0.2479], ["N", 0.5, 0.8333, 0.2479], ["N", 0.5, 0.3333, 0.2479], ["N", 0.6667, 0.6667, 0.2479], ["N", 0.8333, 1.0, 0.2479], ["N", 0.6667, 0.1667, 0.2479], ["N", 0.8333, 0.5, 0.2479], ["N", 0.0, 0.8333, 0.2479], ["N", 1.0, 0.3333, 0.2479], ["H", 0.3333, 1.0, 0.2709], ["H", 0.1667, 0.1667, 0.2709], ["H", 0.3333, 0.5, 0.2709], ["H", 0.5, 0.8333, 0.2709], ["H", 0.6667, 0.6667, 0.2709], ["H", 0.6667, 0.1667, 0.2709], ["H", 0.8333, 0.5, 0.2709], ["H", 0.0, 0.8333, 0.2709], ["H", 1.0, 0.3333, 0.2709], ["O", 0.4278, 0.2561, 0.8277], ["Ga", 0.5112, 0.8248, 0.6849], ["O", 0.983, 0.8635, 0.7877], ["Ga", 0.7873, 0.5572, 0.8768], ["O", 0.6073, 0.5022, 0.7861], ["O", 0.8322, 0.6379, 0.6731], ["O", 0.2778, 0.6896, 0.9027], ["O", 0.4741, 0.9074, 0.783], ["O", 0.822, 0.3366, 0.7174], ["O", 0.4705, 0.5758, 0.8535], ["O", 0.1642, 0.8265, 0.6708], ["O", 0.2029, 0.3487, 0.9581], ["O", 0.6643, 0.7711, 0.7861], ["O", 0.8815, 0.848, 0.9084], ["Hf", 0.5201, 0.7679, 0.8728], ["O", 0.9829, 0.9732, 0.8448], ["O", 0.1297, 0.8374, 0.9114], ["Hf", 0.3832, 0.0102, 0.7556], ["N", 0.6849, 0.8551, 0.6733], ["Ga", 0.3169, 0.4839, 0.6881], ["O", 0.4873, 0.5429, 0.9588], ["O", 0.417, 0.9857, 0.9004], ["O", 0.9671, 0.7099, 0.8671], ["O", 0.6733, 0.3337, 0.9552], ["O", 0.9581, 0.4774, 0.9607], ["Hf", 0.735, 0.1217, 0.8733], ["Hf", 0.5768, 0.8318, 0.7517], ["O", 0.7979, 0.3688, 0.8169], ["N", 0.0832, 0.6262, 0.8259], ["Hf", 0.2126, 0.7149, 0.7019], ["O", 0.9991, 0.9963, 0.67], ["O", 0.3289, 0.3669, 0.7201], ["Ga", 0.3802, 0.9799, 0.8596], ["O", 0.6983, 0.217, 0.906], ["O", 0.8181, 0.7218, 0.8258], ["O", 0.5763, 0.0812, 0.8424], ["Hf", 0.8478, 0.9689, 0.7026], ["O", 0.6671, 0.8379, 0.84], ["O", 0.5079, 0.672, 0.9117], ["Hf", 0.426, 0.3672, 0.8665], ["O", 0.0437, 0.368, 0.7795], ["O", 0.7379, 0.8179, 0.7325], ["O", 0.4552, 0.2443, 0.8927], ["O", 0.9047, 0.1776, 0.9019], ["O", 0.2814, 0.0844, 0.7747], ["O", 0.6321, 0.3094, 0.6734], ["Hf", 0.0621, 0.9423, 0.8829], ["Ga", 0.9463, 0.1828, 0.768], ["Ga", 0.6207, 0.0668, 0.8022], ["O", 0.4905, 0.1553, 0.722], ["O", 0.0058, 0.5066, 0.6746], ["Ga", 0.1472, 0.9759, 0.6894], ["O", 0.1222, 0.4609, 0.857], ["O", 0.8406, 0.6473, 0.7453], ["O", 0.1965, 0.815, 0.7794], ["O", 0.8531, 0.1598, 0.9578], ["O", 0.4696, 0.9955, 0.9569], ["O", 0.6276, 0.4637, 0.7214], ["Hf", 0.8329, 0.5293, 0.7069], ["O", 0.285, 0.3295, 0.7849], ["Hf", 0.0368, 0.7867, 0.8244], ["N", 0.3408, 0.6609, 0.673], ["Hf", 0.2987, 0.8383, 0.9344], ["Hf", 0.5064, 0.1718, 0.9285], ["O", 0.5145, 0.9928, 0.6716], ["Hf", 0.8525, 0.9255, 0.8101], ["O", 0.1475, 0.3439, 0.6705], ["O", 0.0172, 0.9379, 0.7212], ["N", 0.3497, 0.1718, 0.954], ["O", 0.4088, 0.8072, 0.7243], ["O", 0.3119, 0.6819, 0.9598], ["O", 0.0362, 0.6433, 0.7249], ["Hf", 0.6122, 0.3453, 0.8069], ["Ga", 0.6575, 0.6129, 0.748], ["N", 0.8909, 0.4914, 0.9009], ["Hf", 0.2865, 0.4642, 0.7573], ["Ga", 0.7949, 0.5119, 0.9371], ["Hf", 0.6195, 0.6356, 0.8208], ["O", 0.3247, 0.6073, 0.7895], ["O", 0.7704, 0.0546, 0.7876], ["Hf", 0.2858, 0.7396, 0.8077], ["O", 0.6426, 0.4728, 0.8477], ["N", 0.0947, 0.1144, 0.9062], ["Ga", 0.2311, 0.2176, 0.9349], ["O", 0.959, 0.1714, 0.7272], ["O", 0.4867, 0.617, 0.7438], ["Hf", 0.9905, 0.4061, 0.8199], ["O", 0.6781, 0.9435, 0.8942], ["O", 0.233, 0.9062, 0.7231], ["N", 0.2127, 0.9555, 0.8441], ["O", 0.3042, 0.1405, 0.6741], ["Hf", 0.0394, 0.8097, 0.7492], ["O", 0.0974, 0.4303, 0.9126], ["O", 0.2226, 0.2651, 0.8489], ["Hf", 0.9988, 0.3425, 0.6993], ["Hf", 0.46, 0.3121, 0.6999], ["Hf", 0.3183, 0.5369, 0.9318], ["Hf", 0.8963, 0.3302, 0.9296], ["Hf", 0.2195, 0.1595, 0.8089], ["O", 0.386, 0.81, 0.8482], ["Hf", 0.6537, 0.1559, 0.6992], ["O", 0.671, 0.0118, 0.7248], ["O", 0.9099, 0.22, 0.8461], ["O", 0.1805, 0.4983, 0.7209], ["Hf", 0.865, 0.0044, 0.9292], ["O", 0.4558, 0.4535, 0.6695], ["O", 0.3042, 0.3841, 0.9013], ["Ga", 0.6535, 0.6688, 0.9372], ["O", 0.0221, 0.1066, 0.793], ["O", 0.5684, 0.1769, 0.7812], ["N", 0.8247, 0.67, 0.958], ["O", 0.7035, 0.8485, 0.9556], ["Ga", 0.9986, 0.8221, 0.9444], ["O", 0.9995, 0.9852, 0.9601], ["O", 0.6708, 0.5433, 0.9088], ["Hf", 0.0883, 0.5996, 0.8806], ["O", 0.8357, 0.1765, 0.6736], ["O", 0.15, 0.8201, 0.9643], ["Hf", 0.097, 0.2833, 0.88]]}, "structure_after_r2scan": {"lattice_angstrom": [[9.567, 5.524, 0.0], [-9.567, 5.524, 0.0], [0.0, 0.0, 44.482]], "sites_fractional": [["Ga", 0.0031, 0.5038, 0.6322], ["Ga", 0.1689, 0.8324, 0.6299], ["Ga", 0.0027, 0.0012, 0.6282], ["Ga", 0.1667, 0.3348, 0.6294], ["Ga", 0.3379, 0.6684, 0.6305], ["Ga", 0.3335, 0.1666, 0.6313], ["Ga", 0.5022, 0.5011, 0.6283], ["Ga", 0.6757, 0.8387, 0.6327], ["Ga", 0.5034, 0.0009, 0.6303], ["Ga", 0.6668, 0.3349, 0.6307], ["Ga", 0.8362, 0.667, 0.6328], ["Ga", 0.8368, 0.1681, 0.6311], ["N", 0.1693, 0.6668, 0.6165], ["N", 0.3362, 0.0016, 0.6167], ["N", 0.1707, 0.1701, 0.616], ["N", 0.3342, 0.5009, 0.6154], ["N", 0.5052, 0.8353, 0.6163], ["N", 0.4998, 0.3312, 0.616], ["N", 0.6713, 0.6692, 0.6171], ["N", 0.838, 0.0048, 0.6156], ["N", 0.6702, 0.1691, 0.6169], ["N", 0.8352, 0.5, 0.6172], ["N", 0.0019, 0.8321, 0.6162], ["N", 0.0002, 0.3361, 0.6165], ["Ga", 0.1669, 0.6662, 0.5726], ["Ga", 0.3339, 0.0004, 0.5726], ["Ga", 0.1677, 0.1676, 0.5722], ["Ga", 0.3332, 0.5004, 0.572], ["Ga", 0.501, 0.8335, 0.5727], ["Ga", 0.4998, 0.3325, 0.5722], ["Ga", 0.6682, 0.6679, 0.573], ["Ga", 0.8332, 0.0006, 0.5722], ["Ga", 0.6674, 0.1671, 0.5727], ["Ga", 0.8338, 0.5003, 0.5731], ["Ga", 0.9997, 0.8322, 0.5724], ["Ga", 0.9995, 0.3339, 0.5726], ["N", 0.0, 0.5, 0.558], ["N", 0.1667, 0.8333, 0.558], ["N", 0.0, 0.0, 0.558], ["N", 0.1667, 0.3333, 0.558], ["N", 0.3333, 0.6667, 0.558], ["N", 0.3333, 0.1667, 0.558], ["N", 0.5, 0.5, 0.558], ["N", 0.6667, 0.8333, 0.558], ["N", 0.5, 0.0, 0.558], ["N", 0.6667, 0.3333, 0.558], ["N", 0.8333, 0.6667, 0.558], ["N", 0.8333, 0.1667, 0.558], ["Ga", 0.0, 0.5, 0.514], ["Ga", 0.1667, 0.8333, 0.514], ["Ga", 0.0, 0.0, 0.514], ["Ga", 0.1667, 0.3333, 0.514], ["Ga", 0.3333, 0.6667, 0.514], ["Ga", 0.3333, 0.1667, 0.514], ["Ga", 0.5, 0.5, 0.514], ["Ga", 0.6667, 0.8333, 0.514], ["Ga", 0.5, 0.0, 0.514], ["Ga", 0.6667, 0.3333, 0.514], ["Ga", 0.8333, 0.6667, 0.514], ["Ga", 0.8333, 0.1667, 0.514], ["N", 0.1667, 0.6667, 0.4996], ["N", 0.3333, 1.0, 0.4996], ["N", 0.1667, 0.1667, 0.4996], ["N", 0.3333, 0.5, 0.4996], ["N", 0.5, 0.8333, 0.4996], ["N", 0.5, 0.3333, 0.4996], ["N", 0.6667, 0.6667, 0.4996], ["N", 0.8333, 1.0, 0.4996], ["N", 0.6667, 0.1667, 0.4996], ["N", 0.8333, 0.5, 0.4996], ["N", 0.0, 0.8333, 0.4996], ["N", 1.0, 0.3333, 0.4996], ["Ga", 0.1667, 0.6667, 0.4556], ["Ga", 0.3333, 1.0, 0.4556], ["Ga", 0.1667, 0.1667, 0.4556], ["Ga", 0.3333, 0.5, 0.4556], ["Ga", 0.5, 0.8333, 0.4556], ["Ga", 0.5, 0.3333, 0.4556], ["Ga", 0.6667, 0.6667, 0.4556], ["Ga", 0.8333, 1.0, 0.4556], ["Ga", 0.6667, 0.1667, 0.4556], ["Ga", 0.8333, 0.5, 0.4556], ["Ga", 0.0, 0.8333, 0.4556], ["Ga", 1.0, 0.3333, 0.4556], ["N", 0.0, 0.5, 0.4412], ["N", 0.1667, 0.8333, 0.4412], ["N", 0.0, 0.0, 0.4412], ["N", 0.1667, 0.3333, 0.4412], ["N", 0.3333, 0.6667, 0.4412], ["N", 0.3333, 0.1667, 0.4412], ["N", 0.5, 0.5, 0.4412], ["N", 0.6667, 0.8333, 0.4412], ["N", 0.5, 0.0, 0.4412], ["N", 0.6667, 0.3333, 0.4412], ["N", 0.8333, 0.6667, 0.4412], ["N", 0.8333, 0.1667, 0.4412], ["Ga", 0.0, 0.5, 0.3972], ["Ga", 0.1667, 0.8333, 0.3972], ["Ga", 0.0, 0.0, 0.3972], ["Ga", 0.1667, 0.3333, 0.3972], ["Ga", 0.3333, 0.6667, 0.3972], ["Ga", 0.3333, 0.1667, 0.3972], ["Ga", 0.5, 0.5, 0.3972], ["Ga", 0.6667, 0.8333, 0.3972], ["Ga", 0.5, 0.0, 0.3972], ["Ga", 0.6667, 0.3333, 0.3972], ["Ga", 0.8333, 0.6667, 0.3972], ["Ga", 0.8333, 0.1667, 0.3972], ["N", 0.1667, 0.6667, 0.3828], ["N", 0.3333, 1.0, 0.3828], ["N", 0.1667, 0.1667, 0.3828], ["N", 0.3333, 0.5, 0.3828], ["N", 0.5, 0.8333, 0.3828], ["N", 0.5, 0.3333, 0.3828], ["N", 0.6667, 0.6667, 0.3828], ["N", 0.8333, 1.0, 0.3828], ["N", 0.6667, 0.1667, 0.3828], ["N", 0.8333, 0.5, 0.3828], ["N", 0.0, 0.8333, 0.3828], ["N", 1.0, 0.3333, 0.3828], ["H", 0.3333, 1.0, 0.3599], ["H", 0.1667, 0.1667, 0.3599], ["H", 0.3333, 0.5, 0.3599], ["H", 0.5, 0.8333, 0.3599], ["H", 0.6667, 0.6667, 0.3599], ["H", 0.6667, 0.1667, 0.3599], ["H", 0.8333, 0.5, 0.3599], ["H", 0.0, 0.8333, 0.3599], ["H", 1.0, 0.3333, 0.3599], ["Ga", 0.9948, 0.4952, 0.001], ["Ga", 0.1649, 0.8298, 0.0046], ["Ga", 0.9998, 0.9961, 0.0018], ["Ga", 0.1697, 0.3311, 0.0002], ["Ga", 0.33, 0.6659, 0.0009], ["Ga", 0.3351, 0.1624, 0.998], ["Ga", 0.497, 0.5, 0.9998], ["Ga", 0.6705, 0.8325, 0.9976], ["Ga", 0.4961, 0.996, 0.9983], ["Ga", 0.6646, 0.3322, 0.9992], ["Ga", 0.8302, 0.6626, 0.0007], ["Ga", 0.8363, 0.163, 0.9983], ["N", 0.1624, 0.6598, 0.0158], ["N", 0.3347, 0.9982, 0.0154], ["N", 0.1681, 0.1638, 0.0143], ["N", 0.3315, 0.5001, 0.0148], ["N", 0.5025, 0.8326, 0.0127], ["N", 0.4989, 0.3332, 0.0137], ["N", 0.6648, 0.6662, 0.0143], ["N", 0.8329, 0.9978, 0.0141], ["N", 0.667, 0.1637, 0.012], ["N", 0.8288, 0.4958, 0.0153], ["N", 0.9963, 0.8294, 0.016], ["N", 0.0008, 0.3292, 0.0138], ["Ga", 0.166, 0.665, 0.0591], ["Ga", 0.3346, 0.0012, 0.0587], ["Ga", 0.1676, 0.1666, 0.0581], ["Ga", 0.3332, 0.5, 0.0584], ["Ga", 0.5011, 0.8338, 0.0575], ["Ga", 0.4999, 0.3335, 0.0577], ["Ga", 0.6663, 0.667, 0.058], ["Ga", 0.8328, 0.9997, 0.0581], ["Ga", 0.6669, 0.1664, 0.0572], ["Ga", 0.8324, 0.4995, 0.0586], ["Ga", 0.9988, 0.8327, 0.0592], ["Ga", 0.0003, 0.3325, 0.0579], ["N", 0.0, 0.5, 0.0728], ["N", 0.1667, 0.8333, 0.0728], ["N", 0.0, 0.0, 0.0728], ["N", 0.1667, 0.3333, 0.0728], ["N", 0.3333, 0.6667, 0.0728], ["N", 0.3333, 0.1667, 0.0728], ["N", 0.5, 0.5, 0.0728], ["N", 0.6667, 0.8333, 0.0728], ["N", 0.5, 0.0, 0.0728], ["N", 0.6667, 0.3333, 0.0728], ["N", 0.8333, 0.6667, 0.0728], ["N", 0.8333, 0.1667, 0.0728], ["Ga", 0.0, 0.5, 0.1168], ["Ga", 0.1667, 0.8333, 0.1168], ["Ga", 0.0, 0.0, 0.1168], ["Ga", 0.1667, 0.3333, 0.1168], ["Ga", 0.3333, 0.6667, 0.1168], ["Ga", 0.3333, 0.1667, 0.1168], ["Ga", 0.5, 0.5, 0.1168], ["Ga", 0.6667, 0.8333, 0.1168], ["Ga", 0.5, 0.0, 0.1168], ["Ga", 0.6667, 0.3333, 0.1168], ["Ga", 0.8333, 0.6667, 0.1168], ["Ga", 0.8333, 0.1667, 0.1168], ["N", 0.1667, 0.6667, 0.1312], ["N", 0.3333, 1.0, 0.1312], ["N", 0.1667, 0.1667, 0.1312], ["N", 0.3333, 0.5, 0.1312], ["N", 0.5, 0.8333, 0.1312], ["N", 0.5, 0.3333, 0.1312], ["N", 0.6667, 0.6667, 0.1312], ["N", 0.8333, 1.0, 0.1312], ["N", 0.6667, 0.1667, 0.1312], ["N", 0.8333, 0.5, 0.1312], ["N", 0.0, 0.8333, 0.1312], ["N", 1.0, 0.3333, 0.1312], ["Ga", 0.1667, 0.6667, 0.1752], ["Ga", 0.3333, 1.0, 0.1752], ["Ga", 0.1667, 0.1667, 0.1752], ["Ga", 0.3333, 0.5, 0.1752], ["Ga", 0.5, 0.8333, 0.1752], ["Ga", 0.5, 0.3333, 0.1752], ["Ga", 0.6667, 0.6667, 0.1752], ["Ga", 0.8333, 1.0, 0.1752], ["Ga", 0.6667, 0.1667, 0.1752], ["Ga", 0.8333, 0.5, 0.1752], ["Ga", 0.0, 0.8333, 0.1752], ["Ga", 1.0, 0.3333, 0.1752], ["N", 0.0, 0.5, 0.1896], ["N", 0.1667, 0.8333, 0.1896], ["N", 0.0, 0.0, 0.1896], ["N", 0.1667, 0.3333, 0.1896], ["N", 0.3333, 0.6667, 0.1896], ["N", 0.3333, 0.1667, 0.1896], ["N", 0.5, 0.5, 0.1896], ["N", 0.6667, 0.8333, 0.1896], ["N", 0.5, 0.0, 0.1896], ["N", 0.6667, 0.3333, 0.1896], ["N", 0.8333, 0.6667, 0.1896], ["N", 0.8333, 0.1667, 0.1896], ["Ga", 0.0, 0.5, 0.2335], ["Ga", 0.1667, 0.8333, 0.2335], ["Ga", 0.0, 0.0, 0.2335], ["Ga", 0.1667, 0.3333, 0.2335], ["Ga", 0.3333, 0.6667, 0.2335], ["Ga", 0.3333, 0.1667, 0.2335], ["Ga", 0.5, 0.5, 0.2335], ["Ga", 0.6667, 0.8333, 0.2335], ["Ga", 0.5, 0.0, 0.2335], ["Ga", 0.6667, 0.3333, 0.2335], ["Ga", 0.8333, 0.6667, 0.2335], ["Ga", 0.8333, 0.1667, 0.2335], ["N", 0.1667, 0.6667, 0.2479], ["N", 0.3333, 1.0, 0.2479], ["N", 0.1667, 0.1667, 0.2479], ["N", 0.3333, 0.5, 0.2479], ["N", 0.5, 0.8333, 0.2479], ["N", 0.5, 0.3333, 0.2479], ["N", 0.6667, 0.6667, 0.2479], ["N", 0.8333, 1.0, 0.2479], ["N", 0.6667, 0.1667, 0.2479], ["N", 0.8333, 0.5, 0.2479], ["N", 0.0, 0.8333, 0.2479], ["N", 1.0, 0.3333, 0.2479], ["H", 0.3333, 1.0, 0.2709], ["H", 0.1667, 0.1667, 0.2709], ["H", 0.3333, 0.5, 0.2709], ["H", 0.5, 0.8333, 0.2709], ["H", 0.6667, 0.6667, 0.2709], ["H", 0.6667, 0.1667, 0.2709], ["H", 0.8333, 0.5, 0.2709], ["H", 0.0, 0.8333, 0.2709], ["H", 1.0, 0.3333, 0.2709], ["O", 0.4353, 0.2604, 0.8262], ["Ga", 0.5237, 0.8356, 0.6864], ["O", 0.0013, 0.8773, 0.7903], ["Ga", 0.7897, 0.5494, 0.8777], ["O", 0.6057, 0.5052, 0.786], ["O", 0.8452, 0.6532, 0.6734], ["O", 0.2803, 0.6804, 0.9008], ["O", 0.4841, 0.917, 0.7854], ["O", 0.835, 0.3534, 0.7169], ["O", 0.4743, 0.5735, 0.8536], ["O", 0.1821, 0.8398, 0.6719], ["O", 0.2003, 0.333, 0.9586], ["O", 0.6823, 0.7687, 0.7855], ["O", 0.874, 0.8354, 0.9089], ["Hf", 0.5141, 0.7582, 0.8733], ["O", 0.9633, 0.9973, 0.8504], ["O", 0.1284, 0.8351, 0.9111], ["Hf", 0.4268, 0.0314, 0.7539], ["N", 0.6977, 0.8694, 0.6744], ["Ga", 0.3305, 0.4966, 0.6873], ["O", 0.4909, 0.5358, 0.9592], ["O", 0.4132, 0.9794, 0.9006], ["O", 0.9678, 0.6947, 0.8669], ["O", 0.6561, 0.3299, 0.9566], ["O", 0.9444, 0.4573, 0.9612], ["Hf", 0.7138, 0.1134, 0.8743], ["Hf", 0.601, 0.855, 0.7541], ["O", 0.8311, 0.4519, 0.8112], ["N", 0.1109, 0.6163, 0.8318], ["Hf", 0.2286, 0.7275, 0.7038], ["O", 0.0154, 0.0029, 0.6692], ["O", 0.344, 0.3812, 0.719], ["Ga", 0.3684, 0.9728, 0.8596], ["O", 0.6946, 0.2085, 0.9092], ["O", 0.83, 0.7333, 0.8282], ["O", 0.5548, 0.08, 0.8444], ["Hf", 0.8723, 0.9852, 0.7012], ["O", 0.6601, 0.8334, 0.8395], ["O", 0.5115, 0.6674, 0.9125], ["Hf", 0.4331, 0.3635, 0.8657], ["O", 0.0362, 0.3639, 0.7786], ["O", 0.7657, 0.8602, 0.7342], ["O", 0.453, 0.2367, 0.8925], ["O", 0.9017, 0.1738, 0.896], ["O", 0.3022, 0.0727, 0.7762], ["O", 0.6417, 0.3224, 0.6726], ["Hf", 0.0502, 0.9292, 0.8806], ["Ga", 0.9479, 0.1786, 0.7677], ["Ga", 0.6491, 0.0824, 0.807], ["O", 0.5092, 0.1809, 0.7223], ["O", 0.0147, 0.5148, 0.6746], ["Ga", 0.1659, 0.989, 0.6894], ["O", 0.0518, 0.3941, 0.8584], ["O", 0.856, 0.671, 0.7457], ["O", 0.168, 0.7769, 0.784], ["O", 0.8586, 0.151, 0.9561], ["O", 0.4657, 0.9852, 0.9566], ["O", 0.6436, 0.4809, 0.7219], ["Hf", 0.8479, 0.5471, 0.7074], ["O", 0.2909, 0.3261, 0.7811], ["Hf", 0.0372, 0.7604, 0.8231], ["N", 0.3521, 0.6725, 0.6735], ["Hf", 0.2962, 0.8285, 0.9332], ["Hf", 0.4983, 0.1668, 0.9294], ["O", 0.5257, 0.0037, 0.6721], ["Hf", 0.8639, 0.931, 0.8113], ["O", 0.1582, 0.3554, 0.671], ["O", 0.044, 0.9566, 0.7215], ["N", 0.3412, 0.1567, 0.9558], ["O", 0.4267, 0.8157, 0.7258], ["O", 0.3087, 0.6703, 0.9591], ["O", 0.0483, 0.6584, 0.725], ["Hf", 0.6246, 0.3575, 0.8059], ["Ga", 0.6722, 0.6286, 0.7502], ["N", 0.8894, 0.4805, 0.9018], ["Hf", 0.3105, 0.4782, 0.7559], ["Ga", 0.7927, 0.4997, 0.938], ["Hf", 0.6289, 0.6417, 0.8218], ["O", 0.3491, 0.6116, 0.7906], ["O", 0.7681, 0.0355, 0.7843], ["Hf", 0.3007, 0.7389, 0.808], ["O", 0.6473, 0.473, 0.8479], ["N", 0.0864, 0.1006, 0.9068], ["Ga", 0.1895, 0.1649, 0.9423], ["O", 0.9648, 0.1779, 0.7266], ["O", 0.5074, 0.6352, 0.7428], ["Hf", 0.9764, 0.4041, 0.8174], ["O", 0.6733, 0.9364, 0.8949], ["O", 0.256, 0.9117, 0.7265], ["N", 0.196, 0.9425, 0.8443], ["O", 0.3197, 0.1534, 0.6742], ["Hf", 0.0585, 0.8255, 0.751], ["O", 0.1056, 0.4242, 0.9134], ["O", 0.229, 0.2613, 0.8476], ["Hf", 0.012, 0.357, 0.7002], ["Hf", 0.4793, 0.3308, 0.6992], ["Hf", 0.3235, 0.5241, 0.9323], ["Hf", 0.9038, 0.3229, 0.928], ["Hf", 0.233, 0.1628, 0.8061], ["O", 0.3907, 0.811, 0.8486], ["Hf", 0.6689, 0.1714, 0.6986], ["O", 0.6599, 0.0377, 0.7291], ["O", 0.8153, 0.199, 0.8328], ["O", 0.1923, 0.5102, 0.7224], ["Hf", 0.8541, 0.9964, 0.9258], ["O", 0.4709, 0.469, 0.6689], ["O", 0.3114, 0.3899, 0.8986], ["Ga", 0.6581, 0.6633, 0.9369], ["O", 0.0303, 0.1146, 0.7944], ["O", 0.6022, 0.1914, 0.7829], ["N", 0.8267, 0.6636, 0.958], ["O", 0.709, 0.8449, 0.9557], ["Ga", 0.9988, 0.8158, 0.9433], ["O", 0.0111, 0.9892, 0.9596], ["O", 0.6712, 0.5343, 0.909], ["Hf", 0.087, 0.577, 0.8798], ["O", 0.848, 0.1851, 0.6741], ["O", 0.1485, 0.8103, 0.9639], ["Hf", 0.1152, 0.2727, 0.8816]]}, "definitions": "The barrier for holes is the channel's valence edge less the insulator's, and that for electrons is the insulator's conduction edge less the channel's. By our own rule, the glass's valence edge passes over one filled level for every 20 anions, which in oxides usually puts it 0.2 to 0.7 eV under the highest, and with nitrogen can put it further. Its conduction edge passes over up to as many empty levels that are spread over fewer than ten atoms.", "run_times": ["r²SCAN and HSE06 on the channel's crystal (4 atoms): 11 s on 16 vCPUs (Intel Xeon).", "melt, quench and vibrations of the glass with PET-MAD, 6 runs (102 atoms): 1,981 to 2,552 s each on 4 vCPUs (AMD EPYC).", "r²SCAN relaxation of the glass in the DFT code, 6 runs (102 atoms): 230 to 634 s each on 16 vCPUs (AMD EPYC, Intel Xeon).", "levels of the glass in the DFT code, once with HSE06 and twice with dielectric-dependent PBE0, 6 runs (102 atoms): 392 to 996 s each on 16 vCPUs (AMD EPYC, Intel Xeon).", "melt and quench of the insulator on the channel with PET-MAD, 10 runs (287 atoms): 788 to 1,872 s each on 16 vCPUs (AMD EPYC, Intel Xeon).", "r²SCAN relaxation of the stack in the DFT code, 10 runs (377 atoms): 470 to 1,149 s each on 16 vCPUs (AMD EPYC, Intel Xeon)."]}